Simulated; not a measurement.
{"film": "amorphous Ga–Zn oxide (Ga:Zn = 1:5)", "defect": "an oxygen vacancy", "method": "Plane-wave PAW DFT in VASP 6.6.1, with the potentials In_d, Ga_d_GW, Zn, O and H, at 450 eV, in a periodic amorphous cell of about 72 metal atoms, made self-consistent at the one k-point (¼, ¼, ¼). Each run begins with a rough one in PBEsol, which in a charged cell gives a BRMIX warning, as it starts from neutral atoms. Every run is a single point at a structure that r²SCAN relaxed in our DFT code, in a cell that a learned potential had quenched. A defect's structure is a minimum from a search about one site. It needn't be the lowest there, nor its charge the stable one. The cell has one defect for about 100 O, and a uniform background cancels any charge. Its O are matched to the perfect film's by the least movement, which also names any vacant site, and a distance from the defect is from the nearest of that site and its H. r²SCAN and LAK are meta-GGAs, and HSE06 is a screened hybrid. A quadrupole coupling, as NMR sees it, is C_Q = eQV_zz/h, where V_zz is the largest principal value in size of the electric field gradient at the nucleus, with the atoms at rest and no spin. η is that tensor's asymmetry, from 0 to 1, and near 1 the sign of C_Q means little. Q is 2.85783 for ²H, −25.58 for ¹⁷O, 772 for ¹¹⁵In, 107 for ⁷¹Ga and 122 for ⁶⁷Zn, in mb (Pyykkö, Mol. Phys. 116, 1328, 2018), the last good to 8%. The cores are frozen, so their polarisation is left out. The atoms described are any H, any hydroxyl's O, the nearest metal to any H on metal and, where electrons are trapped, the nearby metal or pair of metals whose spheres gain most s electrons in r²SCAN. Beside an H, those must also match the metals that hold the electrons in our DFT code. If that leaves no O or no metal, the most changed one is added, which is that within 4 Å whose 1s level the defect moves most, up or down. In, Ga and Zn count as bonded to O within 2.65, 2.35 and 2.5 Å, and to H within 2.45, 2.2 and 2.25, and H to O within 1.3.", "film's_making": "The film is modelled by 7 cubic, periodic and stoichiometric cells of 150 atoms, with no surface and no hydrogen of their own. A learned potential cooled each from a melt, at 30 K/ps from 1,900 to 700 K, at no pressure. Most compositions were cooled more slowly, but those like this one then tend to crystallise. 1 more of this film's cells was dropped for beginning to crystallise. r²SCAN relaxed the cells to zero pressure, though a cube keeps a shear stress of about 1 GPa, and aged them: it put a vacancy (neutral, and +2) or a proton at each O, or a hydride beside each metal atom, relaxed, undid that and relaxed again, and kept any form that was over 0.04 eV lower with no O–O or metal–metal bond. A wider search can still find lower ones. A sputtered or ALD film isn't made so, and its structure may differ.", "known_errors": "Against PySCF's r²SCAN with all electrons in 11 small molecules, the gradients at In, Ga and Zn were on average 10 to 12% too small with the usual potentials, and 2 to 4% with semicore ones, which free the next s and p shells. With either they were about 4% too small at O, and 3% too large at H. In four cells of amorphous InGaZnO₄, semicore potentials raised In's by 10%, Ga's by 9% and Zn's by 4%. No value here is corrected for that. In five defects' cells with the usual potentials, a cutoff of 600 eV or four k-points moved an element's in r²SCAN by under 1% on average. No larger cell was tried, and no second code has repeated a film.", "lab_check": "Against seven measured couplings of Zn, Ga and O in crystalline oxides and hydroxides, r²SCAN's median miss was 20%, which misses our bar of 15%, LAK's 20% and HSE06's 18%. r²SCAN's were 20 to 26% too small at three Ga, 43% at the one Zn, and up to 17% too large at three O. With semicore potentials, which we tried afterwards, its median miss was 18%. We found none at In or H, or in a film.", "series": "Quadrupole couplings: oxygen vacancies in amorphous Ga–Zn oxide (Ga:Zn = 1:5)", "cell": {"name": "cell 1, site 86", "atoms_with_no_defect": "Ga12 Zn60 O78", "side_Å": 12.43, "film's_density_g/cm³": 5.27}, "charge": "+2", "metals_about_the_vacant_site_in_the_perfect_film": "GaZn3", "atoms_within_4_Å_of_the_defect_or_described_below,_by_their_numbers_in_this_cell,_xyz_in_Å": "the vacant site: 0.00 0.00 0.00; Zn 62: 0.43 1.05 -1.95; Zn 64: -1.75 1.65 0.22; O 88: -0.98 -1.80 1.48; O 102: -0.40 2.41 -0.92; O 95: -2.64 0.07 -0.14; Ga 0: -2.08 -1.66 0.03; O 82: 1.11 -2.36 -0.65; Zn 28: 2.30 -1.32 0.45; Zn 54: 0.01 -2.19 -2.32; O 127: 0.40 -0.46 -3.14; O 148: 2.02 2.30 1.04; O 99: 2.37 1.04 -1.98; O 119: -1.83 -2.32 -1.64; Zn 18: 3.22 1.38 -0.25; Zn 43: 0.15 -3.40 1.02; O 108: 1.88 -2.31 2.03; O 77: 1.01 0.17 3.53; Zn 26: 0.82 3.63 0.24; Zn 27: 1.85 1.84 2.87; O 110: 3.85 -0.28 0.55; O 73: -2.60 2.54 1.64", "about_this_form": ["A wider search in r²SCAN has since found a lower form at this site and charge."], "nuclei": [{"nucleus": "¹⁷O of atom 102", "is": "the most changed O within 4 Å", "neighbours_(and_how_many_O_each_metal_has)": "Zn at 1.90 Å (3 O), Zn at 1.92 Å (3 O), Zn at 1.97 Å (4 O), Zn at 2.08 Å (4 O)", "from_the_defect_Å": 2.61, "in_the_perfect_film": "Zn at 1.89 Å (4 O), Zn at 1.96 Å (4 O), Zn at 1.99 Å (4 O), Zn at 2.00 Å (4 O)", "moved_from_there_Å": 0.15, "in_the_perfect_film_in_r²SCAN": {"C_Q_MHz": -1.3, "η": 0.16}, "C_Q_MHz": {"r²SCAN": 2.2, "LAK": 2.08, "HSE06": 2.26}, "η": {"r²SCAN": 0.8, "LAK": 0.78, "HSE06": 0.81}}, {"nucleus": "⁶⁷Zn of atom 62", "is": "the most changed metal within 4 Å", "neighbours": "O at 1.90, 1.92 and 1.94 Å; nearest metal Zn at 2.91 Å", "from_the_defect_Å": 2.26, "in_the_perfect_film": "O at 1.94, 1.99, 2.00 and 2.01 Å; nearest metal Zn at 2.86 Å", "moved_from_there_Å": 0.28, "in_the_perfect_film_in_r²SCAN": {"C_Q_MHz": 21.4, "η": 0.68}, "C_Q_MHz": {"r²SCAN": 50.6, "LAK": 51.2, "HSE06": 51.4}, "η": {"r²SCAN": 0.34, "LAK": 0.34, "HSE06": 0.39}}], "other_atoms_within_4_Å": {"columns": "the atom (and its neighbours), its distance from the defect in Å, C_Q in MHz in the perfect film in r²SCAN, the same here in r²SCAN, LAK and HSE06, and η here in r²SCAN", "rows": ["Zn 64 (3 O, was 4 O) 2.42 37.9 57.0 57.9 57.6 0.08", "O 88 (Ga2Zn) 2.53 5.49 4.15 3.84 4.29 0.54", "O 95 (GaZn2, was GaZn3) 2.64 -2.20 5.24 4.89 5.43 0.23", "Ga 0 (4 O) 2.66 11.6 22.3 22.4 23.1 0.80", "O 82 (Zn4) 2.69 -1.66 -2.00 -1.88 -2.05 0.39", "Zn 28 (3 O, was 4 O) 2.69 20.8 51.3 52.1 52.2 0.38", "Zn 54 (4 O) 3.19 -13.0 -11.2 -11.4 -11.8 0.23", "O 127 (Zn4) 3.20 -2.76 2.82 2.68 2.88 0.84", "O 148 (Zn4) 3.23 2.31 2.27 2.08 2.35 0.58", "O 99 (Zn4) 3.26 -2.06 -1.81 -1.67 -1.90 0.66", "O 119 (Ga2Zn) 3.38 5.37 5.55 5.12 5.73 0.39", "Zn 18 (4 O) 3.51 17.7 11.7 11.9 11.9 0.21", "Zn 43 (5 O, was 4 O) 3.55 13.4 16.6 17.0 16.9 0.92", "O 108 (GaZn3, was GaZn2) 3.61 4.33 -3.29 -3.09 -3.47 0.93", "O 77 (GaZn2) 3.67 -4.61 -5.02 -4.69 -5.24 0.89", "Zn 26 (4 O) 3.73 11.1 15.1 15.4 15.3 0.73", "Zn 27 (4 O) 3.88 -24.6 -21.6 -21.8 -22.6 0.30", "O 110 (Zn4, was Zn3) 3.90 -2.37 -2.65 -2.55 -2.71 0.65", "O 73 (Zn4) 3.98 -1.83 1.53 1.54 1.53 0.98"]}, "run_times": ["r²SCAN ground state, with core levels and field gradients, in VASP, 2 runs (149 to 150 atoms): 291 to 417 s each on 16 vCPUs (AMD EPYC, Intel Xeon).", "LAK ground state, with core levels and field gradients, in VASP (149 atoms): 364 s on 16 vCPUs (AMD EPYC).", "HSE06 ground state, with core levels and field gradients, in VASP (149 atoms): 1,860 s on 16 vCPUs (Intel Xeon)."]}